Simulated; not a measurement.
{"formula": "BaAg2PdF6", "space_group": "C2/m", "property": "point defect", "of": {"defect": "F vacancy", "site": ["F", "4e", 0.25, 0.25, 0]}, "method": {"name": "DD-RSH-CAM supercell at one k-point, with the atoms held where r²SCAN left them after a search in PBEsol, and corrected for its size", "program": "VASP 6.6.1, with our DFT code for the band gap and the permittivities, and pydefect 0.10.1 for the correction", "known_error": "Seven anion vacancies' levels were 0.2 eV from measured ones on average."}, "notes": ["The remaining notes are on the crystal's structure and ground state.", "r²SCAN puts Cu's and Ag's filled d levels too high, so such a compound's gap is typically 1 to 2 eV too narrow, and can close."], "caution": "Some of these results are doubtful; see the notes after them.", "values": {"host_band_gap_eV": 6.34, "stable_charges": [1, 0], "transition_levels": [{"charges": "+1/0", "above_valence_band_eV": 4.19, "below_conduction_band_eV": 2.15}]}, "structure": {"cell": {"a": 9.145, "b": 5.772, "c": 6.689, "beta": 114.13}, "sites": [["Ag", "4i", 0.213, 0, 0.6998], ["Ba", "2a", 0, 0, 0], ["Pd", "2d", 0, 0.5, 0.5], ["F", "4e", 0.25, 0.25, 0], ["F", "8j", 0.0815, 0.2552, 0.3659]], "relaxed_in": "r²SCAN", "starting_structure": "a calculated one from the Alexandria database"}, "ground_state": {"method": "r²SCAN", "program": "our DFT code", "energy_above_hull_meV_per_atom": 66, "magnetic_order": "none"}, "notes_on_the_results": {"notes": ["Charges from +1 to −1 were calculated, in a supercell of 60 atoms whose images lie 9.9 Å apart. There, at one mean-value k-point, away from Γ, VASP relaxed six defect structures with PBEsol, and then, with r²SCAN, the best at each charge that the defect held. A relaxation stops, often at its first step in the second functional, once it is predicted to gain under 4 meV more in the first or 8 meV in the second, and that gain is counted. One that runs out of steps may have up to 50 meV left. The size correction (after Kumagai and Oba) uses a static permittivity of 6.7 to 9.4 by axis. Of two sites it is on the one that is lowest at a charge of +1, by 1.20 eV in PBEsol. Its other charges were started only there, and on another site its levels may differ.", "VASP then ran DD-RSH-CAM on two of the defect's structures and on the perfect cell, with the atoms held. Those are the states that were stable in r²SCAN or might become so, and the hybrid hasn't tested any other charge. The valence-band top is the perfect cell's highest level, moved by r²SCAN's step from its k-point to the true top, and the gap of 6.3 eV is DD-RSH-CAM's by our DFT code. DD-RSH-CAM's share of exact exchange falls from 100% at short range to 34% at long range, which is the inverse of the crystal's electronic permittivity, and is half way between at 0.3 Å. Where a band edge is made of d levels whose shell isn't full, DD-RSH-CAM's gap can be far too wide: by 1 to 3 eV in the monoxides from MnO to NiO (Liu et al., 2020, J. Phys.: Condens. Matter 32, 015502). In our tests it is 0.7 eV too wide in TiO₂, whose shell is empty, and in LiCoO₂, whose cobalt has no moment, it is 6.5 eV where HSE06 gives 4.2.", "As the Fermi level rises through the gap, the defect's charge goes from +1 to 0. (+1/0) lies 4.19 eV above the valence-band top and 2.15 eV below the conduction-band bottom. No negative state was found to be stable in the gap.", "Counting from the valence-band top, the study from r²SCAN's energies, in HSE06's gap of 3.3 eV, has (+1/0) not settled.", "At a charge of +1, its 2 nearest Ag (at first 2.38 Å away) move about 0.15 Å outwards, its 2 nearest Ba (at first 2.70 Å away) move about 0.15 Å outwards, and its 2 nearest F (at first 2.89 Å away) move about 0.45 Å inwards. At a charge of 0, with one unpaired electron and 85% of the atoms' spin on one Pd, its 2 nearest Ag (at first 2.38 Å away) move about 0.25 Å outwards, its 2 nearest Ba (at first 2.70 Å away) move about 0.15 Å outwards, and its 2 nearest F (at first 2.89 Å away) move about 0.45 Å inwards.", "At a charge of 0, DD-RSH-CAM leaves a force of 1.9 eV/Å, net of any in the perfect cell, on an atom, so that state might gain up to some tenths of an eV by relaxing.", "Not every starting structure settled in the search for a distortion that traps an electron at a charge of +1, so a lower state at a charge of 0 may have been missed."]}, "run_times": {"this_property": ["Our DFT code, r²SCAN DFPT permittivity and Born charges with their ground state (10 atoms, 96 k-points, further k-points of its own for the field's response): 15 s on 16 vCPUs (Intel Xeon).", "Our DFT code, RPA@r²SCAN dielectric matrix at one q-point with its ground state (10 atoms, 4 k-points, 672 empty bands, 150 eV screening cutoff): 14 s on 16 vCPUs (Intel Xeon).", "Our DFT code, DD-RSH-CAM single point (10 atoms, 60 k-points): 79 s on 16 vCPUs (Intel Xeon).", "Our DFT code, DD-RSH-CAM's screened stand-in single point with band energies (10 atoms, 60 k-points, bands at 3 k-points): 57 s on 16 vCPUs (AMD EPYC).", "Our DFT code, r²SCAN single point (10 atoms, 60 k-points): 12 s on 4 vCPUs (Intel Xeon).", "Our DFT code, HSE06 single point with band energies (10 atoms, 60 k-points, bands at 3 k-points): 2.1 min on 16 vCPUs (Intel Xeon).", "Our DFT code, r²SCAN single point with band energies (10 atoms, 144 k-points, bands at 4 k-points): 13 s on 4 vCPUs (Intel Xeon).", "Our DFT code, r²SCAN DFPT Γ-point phonons, permittivity and Born charges with their ground state (10 atoms, 96 k-points, further k-points of its own for the field's response): 77 s on 16 vCPUs (Intel Xeon).", "pydefect, finite-size charge corrections, 9 runs: 1 to 3 s each on 4 vCPUs, summing to 19 s.", "Its runs, timed or not, include those on the perfect crystal, and the semilocal search for the defect's structures."]}}